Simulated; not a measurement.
{"step": "Ti(NH3)Cl3* → Ti(HCl)(NH2)Cl2*", "face": "TiN(100)", "about": "Part of a network of reactions for the thermal atomic layer deposition of TiN on itself. The slab was cut from the crystal at rev-vdW-DF2's lattice (a = 4.230 Å), and is 6.4 Å thick, with its lowest 50% of atoms held and N and Ti outermost. In rev-vdW-DF2 it had the lowest surface energy of 6 endings with the film's own formula, of 6 low-index faces that aren't polar, each in its smallest cell. In rev-vdW-DF2's tests of this slab with Cl, CO and an adatom, a finer k-mesh than the energies' moved an energy of adsorption by up to 0.03 eV (1.4%), a wider cell (where the site was the same) by 0.010 eV (0.5%), and more held layers by 0.12 eV (6.2%), where the percentages are of those energies' mean size. Its low work function can bring the program's warning of density in the vacuum, but 7.5 Å more vacuum moved the energies of NH₃, NH₂ and Br by under 0.001 eV (0.1% of their binding). Vibrations are taken on a rigid slab, so by the reduced mass the stretch of a bond to one of its N, other than H's, can be a quarter or more too low.", "method": "Plane-wave PAW DFT in our DFT code. rev-vdW-DF2 made the structures and vibrations, from starts that learned potentials proposed, and r²SCAN+rVV10, optB88-vdW and RPBE are single points on those structures. optB88-vdW is close kin to rev-vdW-DF2, so their agreement shows little, and RPBE has no dispersion, so it binds large fragments too weakly. A star marks what is adsorbed. Each fragment is alone in its cell on a clean face, where a film that grows is crowded and rough. Energies are electronic, with no zero-point energy unless they say so. The slab is Ti48N48, with its lowest 48 atoms held, in a cell of 1.07 nm² by 25 Å, with a dipole correction. Its k-mesh is 2×2 shifted for structures and 3×3 for energies, which are extrapolated from a Gaussian smearing of 0.2 eV. Each energy had a search for lower electronic states. rev-vdW-DF2's also tested for a magnet, and the other methods have spin only where it found one. Wavenumbers are with the slab held still, so by the reduced mass the stretch of a bond to one of its atoms is too low, by up to about half where that atom is much the lighter. Reactants and products are each at their lowest found, and apart, from runs that aren't among those timed here. Atoms count as bonded within 1.22 times the sum of their covalent radii plus 0.1 Å, and hollows of different stacking aren't told apart.", "search": "The learned potential PET-MAD began 18 scans and 40 guesses with the bonds half made, and refined the lowest, which it also tried at 24 other places. Another learned potential climbed from 32 copies of the lowest tops. DFT tried 2 of the lowest paths, and a lower one may exist. Moves between sites and conformers are taken to be faster than the step. One calculator jumped between all these structures, which is the likely cause of any warning on its trajectory's energy.", "known_errors": ["Against 15 barriers of small molecules on Ru, Rh, Ir and NiAl, derived from measurements (three are those of functionals that match molecular beams, one of them RPBE), the mean absolute error was 0.41 eV (46% of the mean size) in rev-vdW-DF2, 0.50 (55%) in r²SCAN+rVV10, 0.35 (39%) in optB88-vdW and 0.16 (18%) in RPBE. On average rev-vdW-DF2 put the 7 from the gas 0.56 eV (77%) too low, the 5 splittings on the surface 0.29 eV (31%) too low and the 3 recombinations 0.28 eV (22%) too high. In rev-vdW-DF2, 29 differences between them of over 0.2 eV (0.87 on average) were 58% off, and 86% had the right sign. So rev-vdW-DF2 missed our pass mark (0.2 eV and 25%, with differences under 50% off and 85% right in sign). RPBE met it. Trends between faces are barely tested. No measured case had a halogen, a precursor or a large ligand, or was on Mo or a silicide.", "In all 26 whole reactions that were checked against tabulated enthalpies (of metal halides, carbonyls and RuO₄), all four methods put the way from the gaseous precursor to the film too far uphill, by a mean 1.6 to 1.9 eV a molecule (47% to 57% of the mean size). Their spread doesn't show this error, and how it's shared among the steps is unknown.", "A random 162 steps were searched again on PET-MAD alone, about three times as hard and from another seed. In rev-vdW-DF2 its top was over 0.1 eV lower (about 14% of a typical barrier) in 24, and that much higher in 11. Only 10 of the lower ones were converged saddles that lead to the products, and those were at most 0.5 eV lower.", "As a test of the program alone, VASP made r²SCAN+rVV10 single points on the same structures for 1099 steps of smaller fragments without spin. Its barriers differed from our DFT code's by a mean 0.004 eV (0.6% of their mean size), and by at most 0.03."], "outcome": "The top is a saddle that was converged on DFT's forces, with a negative curvature along its mode. DFT relaxations from its two sides gave the structures before and after it. Those could stop at 0.05 eV/Å, so either may be a shelf and no true minimum.", "top_above_the_reactants_eV": {"rev-vdW-DF2": 1.8, "r²SCAN+rVV10": 1.79, "optB88-vdW": 1.83, "RPBE": 1.58, "range": "0.25 eV, 14% of their mean size (0.04 eV without RPBE)"}, "reaction_energy_eV": {"rev-vdW-DF2": 1.31, "r²SCAN+rVV10": 1.26, "optB88-vdW": 1.32, "RPBE": 1.31, "range": "0.06 eV, 5% of their mean size (0.06 eV without RPBE)", "signs": "agree"}, "rates": {"about": "By transition-state theory, at kT/h over the highest in free energy of the top and the two sides, with no tunnelling, diffusion or count of equivalent paths. Where two fragments meet, a constant is per site, and is to be multiplied by both coverages. The adsorbate's atoms vibrate harmonically on a rigid slab, with imaginary modes and those under 50 cm⁻¹ raised to that, which understates the entropy of what is loosely bound.", "°C": [200, 300, 400], "forward": {"rev-vdW-DF2_zero_point_change_to_the_top_eV": -0.17, "rev-vdW-DF2_prefactor_over_the_top_at_300_°C_per_s": "1.7e+13", "log10_rate_constant_per_s": {"rev-vdW-DF2": [-4.2, -1.1, 1.1], "r²SCAN+rVV10": [-4.1, -1.0, 1.1], "optB88-vdW": [-4.5, -1.4, 0.8], "RPBE": [-1.8, 0.8, 2.7], "range": [2.7, 2.2, 1.9], "range_without_RPBE": [0.4, 0.4, 0.3]}}, "backward": {"rev-vdW-DF2_zero_point_change_to_the_top_eV": -0.01, "rev-vdW-DF2_prefactor_over_the_top_at_300_°C_per_s": "2.1e+13", "log10_rate_constant_per_s": {"rev-vdW-DF2": [8.3, 9.2, 9.8], "r²SCAN+rVV10": [7.8, 8.8, 9.5], "optB88-vdW": [8.0, 9.0, 9.6], "RPBE": [10.6, 11.1, 11.4], "range": [2.8, 2.3, 1.9], "range_without_RPBE": [0.5, 0.4, 0.3]}}}, "in_rev-vdW-DF2": {"apart": {"Ti(NH3)Cl3*": "Ti to 1 N and 4 Ti; Cl to 1 Ti (×3)", "Ti(HCl)(NH2)Cl2*": "Ti to 1 N and 4 Ti; Cl to 1 Ti (×3); N to 1 Ti"}, "along_the_path": {"before": {"eV_against_the_top_on_the_structures_mesh": -1.78, "parting_N5–H6_Å": 1.03, "forming_Cl4–H6_Å": 4.54, "bonded": "Ti to 1 N and 4 Ti; Cl to 1 Ti (×3)"}, "top": {"eV_against_the_top_on_the_structures_mesh": 0.0, "parting_N5–H6_Å": 1.61, "forming_Cl4–H6_Å": 1.41, "bonded": "Ti to 1 N and 4 Ti; Cl to 1 Ti (×2); N to 1 Ti"}, "after": {"eV_against_the_top_on_the_structures_mesh": -0.01, "parting_N5–H6_Å": 1.94, "forming_Cl4–H6_Å": 1.33, "bonded": "Ti to 1 N and 4 Ti; Cl to 1 Ti (×2); N to 1 Ti"}}, "at_the_top": {"bonds_to_the_slab_Å": {"Ti1–N(s)": [1.98], "Ti1–Ti(s)": [2.86, 3.03, 3.03, 3.24], "Cl2–Ti(s)": [2.53], "Cl3–Ti(s)": [2.53], "N5–Ti(s)": [2.27]}, "own_bonds_Å": {"Ti1–Cl2": 2.36, "Ti1–Cl3": 2.35, "Ti1–Cl4": 2.83, "Ti1–N5": 2.08, "Cl4–H6": 1.41, "N5–H7": 1.03, "N5–H8": 1.03}, "bader_charge_e": -0.35, "bader_charges_e": {"Ti1": 1.63, "Cl2": -0.68, "Cl3": -0.68, "Cl4": -0.46, "N5": -1.23, "H6": 0.35, "H7": 0.36, "H8": 0.36}, "work_function_eV": {"clean": 3.17, "with_it": 4.12}, "d_band_centre_of_the_bonded_atoms_when_clean_eV": 0.79, "moment_of_the_cell_μB": 0.54, "largest_move_of_a_slab_atom_Å": 0.17, "wavenumbers_cm-1": "141i 50 55 70 79 82 119 125 197 198 215 240 325 345 470 471 554 648 825 952 1461 1586 3328 3413", "structure_Å": "Ti1 0.00 0.00 2.06; Cl2 0.15 -2.31 2.49; Cl3 -0.75 2.19 2.49; Cl4 0.56 0.11 4.83; N5 2.03 0.40 2.25; H6 1.44 0.28 3.74; H7 2.43 1.33 2.42; H8 2.75 -0.31 2.42; Ti(s) -2.34 -0.48 -0.13; Ti(s) -0.62 2.10 -0.03; Ti(s) 1.94 0.39 -0.02; Ti(s) 0.23 -2.18 -0.03; N(s) -0.19 -0.04 0.08"}}, "notes": ["Past the top further bonds part, to give Ti(NH2)Cl2* + HCl*, so the path doesn't end at the equation's products, and any backward rate follows only from detailed balance."], "run_times": ["a search for a fragment's poses with the learned potential PET-MAD (104 atoms): 918 s on 16 vCPUs (Intel Xeon).", "a search for a step's saddles with the learned potential PET-MAD (104 atoms): 1,292 s on 16 vCPUs (Intel Xeon).", "rev-vdW-DF2 search for a saddle and its ends in our DFT code, with the learned potential PET-MAD choosing the steps (104 atoms): 23,299 s on 16 vCPUs (Intel Xeon).", "rev-vdW-DF2 relaxation of a slab in our DFT code (96 atoms): 72 s on 16 vCPUs (Intel Xeon).", "rev-vdW-DF2 single point on a slab in our DFT code, with a search for lower electronic states, 2 runs (96 atoms): 53 to 339 s each on 16 vCPUs (AMD EPYC, Intel Xeon).", "r²SCAN+rVV10 single point on a slab in our DFT code, with a search for lower electronic states (96 atoms): 141 s on 16 vCPUs (AMD EPYC).", "optB88-vdW single point on a slab in our DFT code, with a search for lower electronic states (96 atoms): 53 s on 16 vCPUs (AMD EPYC).", "RPBE single point on a slab in our DFT code, with a search for lower electronic states (96 atoms): 125 s on 16 vCPUs (Intel Xeon).", "searches for saddles and their ends with a learned potential, and not DFT (104 atoms): 24 s on one shared H100.", "rev-vdW-DF2 single point on a slab in our DFT code, with a search for lower electronic states (104 atoms): 580 s on 32 vCPUs (Intel Xeon).", "r²SCAN+rVV10 single point on a slab in our DFT code, with a search for lower electronic states (104 atoms): 228 s on 32 vCPUs (AMD EPYC).", "optB88-vdW single point on a slab in our DFT code, with a search for lower electronic states (104 atoms): 360 s on 32 vCPUs (AMD EPYC).", "RPBE single point on a slab in our DFT code, with a search for lower electronic states (104 atoms): 148 s on 32 vCPUs (AMD EPYC).", "rev-vdW-DF2 force constants of an adsorbate by finite differences in our DFT code, 2 runs (104 atoms): 882 to 1,923 s each on 16 vCPUs (AMD EPYC, Intel Xeon)."]}